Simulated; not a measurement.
{"material": "amorphous In₉₅Al₅ oxide", "nominal_atomic_percent": {"Al": 2.0, "In": 38.0, "O": 60.0}, "how_its_cells_were_made": "The learned potential PET-MAD-S 1.6 cooled 6 melts of about 100 atoms (starting temperature 3100 to 3600 K) at 69 to 80 K/ps, with its pressure corrected to DFT's, to 45% of their starting temperature, and then to 300 K in a few ps. VASP, in r²SCAN+rVV10 without spin, then relaxed each glass's atoms and volume at 0 K. Springs kept the hot anions from pairing. So fast a quench leaves more disorder than a real glass has, and the composition may really crystallise or unmix.", "cells": 6, "density": {"method": "The volume that VASP's r²SCAN+rVV10 gave after the learned potential's quench.", "known_error": "It was 4% from the measured density (root mean square) in 45 oxide glasses and dense films.", "g_per_cm3": 6.73}, "thermal_conductivity": {"method": "Calculated by the harmonic theory of Allen and Feldman, in r²SCAN+rVV10 without spin, by our plane-wave PAW DFT code. That relaxed each cell's atoms again at its volume, to 0.003 eV/Å, and found its force constants by perturbation theory, at 500 eV and Γ. They were interpolated to 4×4×4 wavevectors, with the long-ranged forces of the Born charges. A mode's diffusivity sums its couplings to the others by the heat flux, and we gave that sum's delta function a Gaussian's standard deviation of 1 meV, which is four spacings of the lower half of the modes. The modes have Bose–Einstein statistics, and the structure is frozen at every temperature. Anharmonicity, the long free paths of sound waves, any electrons' heat and a film's interfaces are left out.", "known_error": "It usually reads low, and it failed its check on films. For about 55 bulk oxide glasses at room temperature, it gave a median 0.8 of the measured value, and 0.65 to 1.1 for eight in ten. About a quarter of those were measured as diffusivities, which we multiplied by our own heat capacities. For 19 oxide and nitride films the median was 0.8 too, but that range was 0.5 to 1.6, and it predicted the changes between one laboratory's films no better than assuming none. In–Zn and In–Ga–Zn oxides read 0.45 to 0.75, and no oxide of Hf or Zr could be checked. Other temperatures are nearly unchecked, and the cold values can be much lower still, as Si₃N₄'s was at 100 K.", "numerical_tests": "In tests on three to fourteen oxide cells each, other k-points, a higher cutoff or HSE06 moved the value at 300 K by under 2%. Twice the atoms moved Al₂O₃'s by 2%, and SiO₂'s by −1 ± 8%. VASP's force constants, with our own sum, agreed within 3% in two cells.", "cautions": ["Some of these results are doubtful; see the notes after them."], "at_300_k_w_per_m_k": 0.783, "its_standard_error_over_the_cells": 0.01, "by_cell_at_300_k_w_per_m_k": {"1": 0.754, "2": 0.809, "3": 0.792, "4": 0.79, "5": 0.821, "6": 0.735}, "thermal_diffusivity_at_300_k_mm2_per_s": 0.317, "by_temperature_w_per_m_k": {"100 K": 0.445, "150 K": 0.582, "200 K": 0.676, "250 K": 0.74, "300 K": 0.783, "400 K": 0.835, "500 K": 0.863, "600 K": 0.879}, "notes_on_the_results": {"cautions": ["In cell 1, some interpolated modes away from Γ are imaginary, and are left out."]}}, "minimum_thermal_conductivity": {"method": "Cahill and Pohl's formula, for comparison, with the speeds of sound from Voigt's averages of VASP's r²SCAN+rVV10 elastic constants. For those a learned potential proposed how the ions follow a strain.", "known_error": "For about 75 oxides and nitrides, the value at 300 K was a median 1.0 times the measured one, and 0.7 to 1.6 for eight in ten. Such cells' Young's moduli average about a fifth under the measured ones, so the speeds are probably a tenth low.", "longitudinal_and_transverse_speeds_km_per_s": [4.89, 2.47], "at_300_k_w_per_m_k": 0.88, "at_high_temperature_w_per_m_k": 0.98}, "thermodynamics": {"method": "Our harmonic sums over the same r²SCAN+rVV10 modes of our DFT code, at constant volume.", "known_error": "They weren't checked against measurements. They leave out anharmonicity, expansion, the glass transition and the configurational entropy.", "heat_capacity_j_per_g_k": {"100 K": 0.167, "150 K": 0.241, "200 K": 0.297, "250 K": 0.338, "300 K": 0.367, "400 K": 0.403, "500 K": 0.422, "600 K": 0.434}, "vibrational_entropy_at_300_k_j_per_k_and_mole_of_atoms": 22.3, "zero_point_energy_mev_per_atom": 61.1}, "vibrations": {"method": "Our sums over the same harmonic r²SCAN+rVV10 modes and Allen–Feldman diffusivities of our DFT code, with the cells pooled. A participation ratio is 1 where all atoms share a mode's energy equally.", "known_error": "They weren't checked against measurements. In four cells of various glasses, VASP's wavenumbers agreed within about 5 cm⁻¹ (root mean square). So small a cell describes the lowest band poorly, and overstates a localised mode's participation ratio.", "columns": ["per cent of the modes", "their mean diffusivity in mm²/s", "per cent of the conductivity at 300 K", "their mean participation ratio at Γ", "per cent of the infrared intensity at Γ, by the Born charges of every cell"], "by_wavenumber_per_cm": {"0 to 50": [2.0, 0.797, 6.4, 0.17, 0.3], "50 to 100": [10.0, 0.468, 18.5, 0.28, 1.4], "100 to 150": [12.3, 0.416, 19.8, 0.31, 2.6], "150 to 200": [9.8, 0.374, 13.8, 0.35, 4.7], "200 to 250": [8.3, 0.254, 7.7, 0.35, 5.8], "250 to 300": [6.5, 0.184, 4.1, 0.3, 8.6], "300 to 350": [6.7, 0.228, 5.0, 0.27, 12.2], "350 to 400": [7.1, 0.262, 5.7, 0.28, 16.0], "400 to 450": [6.9, 0.278, 5.5, 0.28, 14.8], "450 to 500": [7.1, 0.267, 5.0, 0.29, 11.3], "500 to 550": [6.8, 0.237, 3.9, 0.26, 7.9], "550 to 600": [6.3, 0.2, 2.8, 0.21, 4.9], "600 to 650": [4.8, 0.136, 1.3, 0.14, 3.6], "650 to 700": [3.0, 0.08, 0.4, 0.08, 2.4], "700 to 750": [1.3, 0.034, 0.1, 0.05, 1.2], "750 to 800": [0.5, 0.019, 0.0, 0.03, 1.0], "800 to 850": [0.4, 0.02, 0.0, 0.03, 0.8], "850 to 900": [0.1, 0.026, 0.0, 0.02, 0.2], "900 to 950": [0.1, 0.009, 0.0, 0.03, 0.2]}}, "dielectric_response": {"method": "Perturbation theory in r²SCAN+rVV10 by our DFT code, on a shifted 2×2×2 mesh, with the ions' part from the harmonic modes at Γ. One soft mode can dominate that part in a cell, so these are medians over every cell.", "known_error": "These weren't themselves checked against measurements. In 356 oxide cells both constants were a median 2% above those of a method in VASP, whose static constant erred by about 25% against measured oxides. That one was 1.6 to 1.8 times too high for five of nine films with much La or Zr, and only 0.4 to 0.6 of the four highest measured constants, those of Nb₂O₅, SrTa₂O₆, LaLuO₃ and a bismuth borate.", "electronic_dielectric_constant": 4.45, "static_dielectric_constant": 15.9, "mean_born_charges_e": {"Al": 2.84, "In": 3.25, "O": -2.15}}, "run_times": ["r²SCAN+rVV10 relaxation, perturbation theory with a field and Allen–Feldman sums in our DFT code, 6 runs (100 atoms): 604 to 687 s each on 16 vCPUs (AMD EPYC)."]}